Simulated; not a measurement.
{"formula": "CuSnAs", "space_group": "P3m1", "property": "relaxed structure and formation energy", "method": {"name": "r²SCAN", "program": "dft", "known_error": "On layered and molecular crystals in our tests, it missed measured formation enthalpies by 0.09 eV per atom on average, and without dispersion forces made volumes 4% too large. Its competing phases and elements may have used any of our builds. Put on one zero, their energies agreed within 0.13 meV per atom in nine of ten, but about one magnetic run in fifty ended in another state."}, "notes": ["A learned potential took the relaxation's first steps, and DFT finished it. No distortion of lower symmetry was looked for, except any that an order of spins or orbitals brings, so the crystal may be unstable against one.", "The values with spin–orbit coupling rest on a further run, with no atom moved. All the others leave it out.", "The hull is built from a list of measured and predicted phases of these elements, in the same method. Most of those were relaxed by a learned potential and then loosely by DFT, which in a few left the potential's cell as it was.", "In our tests the cohesive energies of 22 transition metals missed by 0.4 eV per atom on average, and a compound carries its elements' errors in proportion.", "The states at the Fermi level are averaged over about 0.1 eV.", "The formation energy is relative to fcc Cu, grey Sn and black As (not its usual form).", "Our list of phases has no other structure of this formula, so none was compared.", "r²SCAN puts grey tin, the reference for Sn, about 0.1 eV per atom too far below white tin, the metal (against the real difference in Mehl et al., arXiv:2010.07168). So a metal's formation energy can be about 0.1 eV too high for each Sn atom, as our fit to measured intermetallics also finds, with a wide scatter. That changes its energy above the hull only where elemental Sn is a competing phase."], "structure": {"cell": {"a": 4.047, "c": 4.443}, "sites": [["Cu", "1a", 0, 0, 0], ["Sn", "1b", "1/3", "2/3", 0.3425], ["As", "1c", "2/3", "1/3", 0.8859]], "relaxed_in": "r²SCAN", "before_relaxation": {"source": "a calculated one from the Alexandria database", "space_group": "P3m1", "cell": {"a": 4.104, "c": 4.358}, "sites": [["Cu", "1a", 0, 0, 0], ["Sn", "1b", "1/3", "2/3", 0.3797], ["As", "1c", "2/3", "1/3", 0.8986]]}}, "values": {"formation_energy_eV_per_atom": 0.086, "energy_above_hull_meV_per_atom": 153, "cohesive_energy_eV_per_atom": 3.26, "band_gap_eV": 0.0, "states_at_fermi_level_per_eV_per_atom": 0.23, "unenhanced_sommerfeld_coefficient_mJ_per_K2_per_mol_of_atoms": 0.54, "density_g_per_cm3": 6.78, "volume_Å3_per_atom": 21.01, "magnetic_order": "none", "formation_energy_with_spin_orbit_eV_per_atom": 0.09, "band_gap_with_spin_orbit_eV": 0.0, "states_at_fermi_level_with_spin_orbit_per_eV_per_atom": 0.23, "dimensions_of_bonding": 2, "is_polar": true, "nearest_neighbours_Å": {"Cu–As": 2.39, "Cu–Sn": 2.79}, "neighbours": {"Cu": "3 As at 2.39 Å and 3 Sn at 2.79 Å", "Sn": "3 Cu at 2.79 Å and 6 As (3 at 3.09 and 3 at 3.36 Å)", "As": "3 Cu at 2.39 Å and 6 Sn (3 at 3.09 and 3 at 3.36 Å)"}, "lowest_mixture_of_other_formulas": [{"formula": "CuSn2As3", "space_group": "Cc", "share_of_atoms": 0.667, "formation_energy_eV_per_atom": -0.101, "structure_is_from": "Alexandria"}, {"formula": "Cu", "share_of_atoms": 0.222}, {"formula": "Sn", "share_of_atoms": 0.111}], "energy_above_that_mixture_meV_per_atom": 153}, "notes_on_the_results": {"notes": ["Through its 3 As, Cu shares edges with 6 Sn, and corners with 6 Cu (Cu–As–Cu 116°) and 6 Sn. Through its 6 As, Sn shares faces with 2 Sn, edges with 6 Cu and 6 Sn, and corners with 6 Cu and 12 Sn (Sn–As–Sn 137°).", "The strongest bonds, judged by their lengths, form layers, and the shortest contact between those is Sn–As at 3.36 Å. The longer bonds between the layers would make it count as three-dimensional if all were about 0.1 Å shorter, so calling it layered says little about how firmly the layers hold.", "No lower state came from starting with parallel spins."]}, "run_times": {"relaxation_and_ground_state": ["The learned potential PET-MAD, first guess at the structure, which DFT may not use (3 atoms): 10 s on 4 vCPUs (Intel Xeon).", "r²SCAN single point, 4 runs (3 atoms): from 6 s (144 k-points, spin-polarised) to 10 s (600 k-points, spin-polarised, light settings) on 4 vCPUs (AMD EPYC), summing to 32 s.", "r²SCAN relaxation (3 atoms, 9×9×9 k-mesh, 7 steps): 19 s on 4 vCPUs (AMD EPYC).", "r²SCAN relaxation (3 atoms, 3,888 k-points, 6 steps): 20 s on 16 vCPUs (AMD EPYC).", "r²SCAN single point with band energies (3 atoms, 900 k-points, bands at 410 k-points): 18 s on 4 vCPUs (AMD EPYC).", "r²SCAN single point with density of states (3 atoms, 2,250 k-points): 17 s on 4 vCPUs (AMD EPYC).", "r²SCAN+SOC single point with density of states (3 atoms, 2,250 k-points): 22 s on 16 vCPUs (AMD EPYC).", "Together these used 18 vCPU-minutes."]}}